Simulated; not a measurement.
{"formula": "CaAgSeBr", "space_group": "R-3m", "property": "refractive index and optical absorption", "method": {"name": "r²SCAN+rVV10 by independent particles, moved to HSE06's gap, without excitons, local fields, phonons or spin–orbit coupling", "program": "dft", "known_error": "In our tests on 54 crystals with direct gaps over 1.2 eV, it missed the refractive index measured below the gap by 3% on average, while Abbe numbers were about a quarter too high, and absorption near the edge was often only half the measured."}, "notes": ["Local fields would lower the index and the absorption most for light polarised perpendicular to its layers. In our tests on four layered semiconductors, that index less the one within the layers was 0.2 to 0.6 too high, so a large birefringence may be half the real one, and a small one many times too small or of the wrong sign.", "The onsets share the error of HSE06's gap. In our tests on 80 compounds of Cu or Ag, HSE06 missed the measured gap by 0.35 eV on average, and was usually too narrow.", "The remaining notes are on the crystal's structure and ground state.", "r²SCAN+rVV10 puts Cu's and Ag's filled d levels too high, so such a compound's gap is typically 0.6 to 1.1 eV too narrow, and can close."], "caution": "Some of these results are doubtful; see the notes after them.", "structure": {"cell": {"a": 4.285, "c": 39.713}, "sites": [["Ag", "6c", 0, 0, 0.1865], ["Ca", "6c", 0, 0, 0.4102], ["Se", "6c", 0, 0, 0.1174], ["Br", "6c", 0, 0, 0.2947]], "relaxed_in": "r²SCAN+rVV10", "starting_structure": "a calculated one from the Alexandria database"}, "values": {"refractive_index_at_long_wavelengths": 2.22, "electronic_permittivity": 4.93, "refractive_index_at_589_nm": 2.35, "refractive_index_at_589_nm_by_polarisation": {"across c": 2.34, "along c": 2.37}, "birefringence_at_long_wavelengths": 0.018, "birefringence_at_589_nm": 0.022, "abbe_number": null, "onset_of_direct_absorption_at_1_per_μm_eV": 2.66, "onset_above_band_gap_eV": 0.03, "onset_of_direct_absorption_at_10_per_μm_eV": 3.95, "direct_absorption_at_589_nm_per_μm": 0, "efficiency_of_an_ideal_solar_cell_0.5_μm_thick_by_direct_absorption_percent": 9.4}, "ground_state": {"method": "r²SCAN+rVV10", "program": "dft", "energy_above_hull_meV_per_atom": 20, "magnetic_order": "none"}, "notes_on_the_results": {"notes": ["Every transition is moved up by 0.56 eV, which makes the least direct gap 2.63 eV, as in HSE06. That is also its band gap.", "The transition across r²SCAN+rVV10's least direct gap, at Γ, is allowed: its Kane energy 2|p|²/m is 2.54 eV, as a mean over polarisations (3.8 across c and 0.00 along c). That is summed over the 2 transitions within about 0.03 eV of the lowest.", "Some polarisation reaches 1 per μm at 2.64 eV, and at 2.75 eV all of them do, a spread of 0.11 eV. By axis, it is first reached at 2.64 eV across c and 2.75 eV along c.", "Up to 10 eV, the mean ε₂, smoothed by 0.1 eV, has peaks of 5.9 at 5.3 eV and 8.2 at 6.4 eV.", "The mean index rises by 0.1509 from 656 to 486 nm, for an Abbe number of 9.0, which doesn't count, since the crystal absorbs at or near those wavelengths.", "Sunlight (AM1.5G) offers 4.8 mA/cm² above the band gap of 2.63 eV, of which a film 500 nm thick on a mirror, with no reflection at its front, absorbs 4.4. With only the radiative loss of a perfect absorber with that gap, a film's efficiency would be 9.4%.", "Spin–orbit coupling, which is left out, narrows the band gap by 0.09 eV, and may move the onsets by as much."]}, "run_times": {"this_property": ["HSE06 single point with band energies (8 atoms, 64 k-points, bands at 2 k-points): 33 s on 16 vCPUs (Intel Xeon).", "r²SCAN+rVV10 single point with independent-particle optics (8 atoms, 100 k-points, 101 bands, k·p interpolation between the k-points): 21 s on 4 vCPUs (AMD EPYC).", "r²SCAN+rVV10 single point with independent-particle optics (8 atoms, 100 k-points, 1 k-point for the optics, 25 empty bands): 25 s on 4 vCPUs (Intel Xeon).", "Together these used 12 vCPU-minutes."]}}